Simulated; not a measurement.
{"formula": "VFeB4", "space_group": "P6/mmm", "property": "optical response and colour of a metal", "method": {"name": "r²SCAN", "program": "dft", "known_error": "In our tests on 21 metals, its reflectance near 633 nm missed the measured one by 4 percentage points in the median, but by 19 to 28 in copper, TiN and AuAl₂, and in an earlier test by 38 in VN."}, "notes": ["The spectrum is that of independent particles, without local fields or spin–orbit coupling. The free electrons' damping isn't calculated, but taken as 0.1 eV. The transitions between bands are smeared by 0.1 eV, and their lifetimes, which would smooth peaks and dips, are left out.", "A reflectance is a flat surface's at normal incidence, and the colour is that of its mirror reflection in daylight. They and ε are means over polarisations. The film is free-standing and has that mean ε, and the sunlight is AM1.5G. The sphere is far smaller than the wavelength, and a value for a range is a mean over photon energy.", "These are the figures of the magnetic order that is given, and can change much with that order. The plasma energy and colour can be far off if the moments are false. Its magnetic order, with its orbitals, has less symmetry than the structure, and so adds to any difference between polarisations. Domains, or warmth, would average that part out.", "The lowest plasmon is taken as the first energy at which ε₁ rises through zero with an ε₂ under 2, or under 5 if that zero is sharp.", "The remaining notes are on the crystal's structure and ground state.", "r²SCAN puts the magnetic metals Cr, Fe and Co too low in energy beside many of their compounds, so one that has been made can seem unstable, most of all where that element is among its competing phases.", "r²SCAN can give a metal moments that are too large, or that the real one lacks, and can choose the wrong order."], "caution": "The crystal's structure or ground state is in some doubt; see the notes after the results.", "structure": {"cell": {"a": 2.987, "c": 5.953}, "sites": [["V", "1a", 0, 0, 0], ["Fe", "1b", 0, 0, 0.5], ["B", "4h", "1/3", "2/3", 0.2519]], "relaxed_in": "r²SCAN", "starting_structure": "a calculated one from the Open Quantum Materials Database"}, "values": {"unscreened_plasma_energy_of_free_electrons_eV": 1.73, "polarisation_of_plasmon_and_onset": "across c", "lowest_plasmon_eV": null, "interband_onset_eV": null, "reflectance_percent": {"450 nm": 51, "550 nm": 59, "633 nm": 63, "650 nm": 63}, "permittivity_at_633_nm": {"ε1": -5.3, "ε2": 31}, "interband_ε2": {"0.5 eV": 69, "0.75 eV": 51, "1 eV": 46, "1.25 eV": 49, "1.5 eV": 41, "2 eV": 30, "3 eV": 13, "5 eV": 8.0}, "plasmonic_quality_−ε1/ε2_at_633_nm": 0.17, "colour_CIELAB": {"L*": 81, "a*": 1, "b*": 7, "C*": 7}, "sunlight_absorbed_by_an_opaque_piece_percent": 40, "daylight_through_a_10_nm_film_percent": 20, "width_of_hyperbolic_range_eV": null, "absorption_of_a_small_sphere_in_water_um2_per_um3": {"400 to 700 nm": 15, "700 to 1350 nm": 3.3}, "mean_interband_ε2_from_800_to_2500_nm": 49}, "ground_state": {"method": "r²SCAN", "program": "dft", "energy_above_hull_meV_per_atom": 96, "magnetic_order": "antiferromagnetic"}, "notes_on_the_results": {"notes": ["The free electrons' plasma energy is 1.73 eV (2.0 across c and 1.1 along c). The plasmon is given for light polarised across c, where the crystal conducts best. That polarisation's ε₁ first rises through zero at 0.18 eV, but with an ε₂ of 107 that is too damped to count as a plasmon. That polarisation has no plasmon up to 24 eV.", "Up to 8 eV, the mean ε₂ of the transitions between bands has a local peak of 70 at 0.5 eV. For light polarised across c, the ε₂ of the transitions between bands is already over 1 at 0.3 eV, the lowest energy that is looked at, so no onset is given.", "At 633 nm, by axis, ε is −5.3 + 24i across c and −5.4 + 47i along c. Depending on the polarisation, the reflectance runs from 58 to 68%, a contrast of 10 points.", "The absorption of a small sphere of it in water has no strong, clear peak between 0.5 and 5 eV, but rises to 39 μm² per μm³ by 5 eV. The sphere's plasmon needs ε₁ near −3.5 and a small ε₂.", "From 3.43 eV to 4.24 eV, ε₁ is negative for one polarisation and positive for another, and that is the widest of several such stretches. But to count as hyperbolic it has to be larger in size than ε₂ in both, and no such range is 0.05 eV wide. Within that stretch it comes nearest at 3.72 eV, where ε is 1.5 + 7.4i across c and −2.7 + 11i along c.", "The order of its spins splits polarisations that the structure makes alike, so its contrast between polarisations and any hyperbolic range may owe something to that order, and aren't given as values.", "The remaining notes are on the crystal's structure and ground state.", "A non-collinear magnetic order, of which none was calculated, is likely to be lower.", "In its magnetic order, a distortion strains the crystal by up to 0.6% and shifts atoms by up to 0.07 Å, which is averaged out in the structure that is given."]}, "run_times": {"this_property": ["r²SCAN single point with independent-particle optics (24 atoms, 504 k-points, 252-point k-mesh for the optics, 192 bands, k·p interpolation between the k-points, spin-polarised): 1.7 min on 16 vCPUs (AMD EPYC)."]}}